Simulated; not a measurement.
{"property": "segregation of a dopant, solute or vacancy to a planar fault", "host": "Ru", "host_structure": "hcp", "fault": "I1 stacking fault on (0 0 0 1)", "guest": "Zn on a site of Ru", "series": ["Guests on sites of Ru at the I1 stacking fault on (0 0 0 1) in hcp Ru"], "definition": "A segregation energy is that of the cell with the guest at a site, less that with it at the reference, 10.7 Å from the fault's middle. A negative one means that the fault binds the guest.", "method": "r²SCAN, with plane waves and PAW, in a fixed periodic cell of 132 sites, in which the faults lie 23 Å apart and the guest 9.4 Å from its images. The learned potential PET-MAD, which knows no charge, relaxed 15 starts, with the guest or its neighbours pushed off each site. r²SCAN relaxed every atom, from each ideal site, keeping each start's symmetry. The plane waves faded out smoothly about a cutoff of 450 eV, with Gaussian smearing of 0.2 eV, and energies are taken to zero width. It was relaxed on 4×4×1 k-points, and its energy is on 7×7×2. The DFT code's search for lower electronic states ran on each final structure, on the coarser mesh, and included magnetic ones. PBEsol and RPBE repeated the main sites as single points on r²SCAN's structures, at 360 and 360 eV. The structures were scaled by 0.996 for PBEsol and 1.011 for RPBE, which brings the pure host to that functional's own volume. There is no spin–orbit coupling, and no vibration or temperature. Neighbours are listed out to 3.22 Å, or to 1.22 times the nearest one's distance if that is more.", "known_errors": "No segregation energy has been checked directly. The changes that they imply in an intrinsic fault's energy missed their check against four measured alloys of Cu and Ag, with 5 to 10% of solute: all fell, as measured, but the median error was 75% (8 mJ/m²), and the three of Cu fell too far. Wider or longer cells, or denser k-meshes, moved the energies of ten substitutional solutes in nonmagnetic elemental metals by 0.005 eV (5%) on average, and at most by 0.02. Larger cells weren't tried in compounds. A search with three times the starts and no symmetry changed one of 13 cases drawn at random, none of them an interstitial, by over 0.01 eV. That was Ni in TiN, by 0.06, which can leave its site in several directions. A metal's expansion is an estimate, corrected by the finer mesh's stress and a guessed stiffness, and can differ by 0.05 Å from its relaxed structure's.", "doubts": ["Some of these results are doubtful; see the notes after them."], "segregation_energy_on_the_site_nearest_the_fault's_middle_eV": {"r2SCAN": -0.304, "PBEsol": -0.296, "RPBE": -0.297}, "agreement": "The methods agree on the sign. They span 0.008, or 3% of their mean size.", "sites": [{"height_ang": 0.0, "segregation_energy_eV": {"r2SCAN": -0.304, "PBEsol": -0.296, "RPBE": -0.297}, "r2SCAN": {"without_the_guest": {"stacking": "cubic", "neighbours_ang": "6 Ru at 2.673, 6 Ru at 2.704", "bader_charge_e": -0.01}, "neighbours_ang": "6 Ru at 2.684, 6 Ru at 2.759", "move_off_the_site_ang": 0.0, "bader_charge_e": 0.31, "segregation_on_the_coarser_mesh_eV": -0.302}}, {"height_ang": -2.17, "segregation_energy_eV": {"r2SCAN": -0.25, "PBEsol": -0.241, "RPBE": -0.236}, "r2SCAN": {"without_the_guest": {"stacking": "hexagonal", "neighbours_ang": "3 Ru at 2.622, 3 Ru at 2.673, 6 Ru at 2.704", "bader_charge_e": 0.0}, "neighbours_ang": "6 Ru at 2.695, 6 Ru at 2.718", "move_off_the_site_ang": 0.06, "bader_charge_e": 0.32, "segregation_on_the_coarser_mesh_eV": -0.251}}, {"height_ang": -4.28, "segregation_energy_eV": {"r2SCAN": 0.1}, "r2SCAN": {"without_the_guest": {"stacking": "hexagonal", "neighbours_ang": "3 Ru at 2.622, 3 Ru at 2.643, 6 Ru at 2.704", "bader_charge_e": 0.01}, "neighbours_ang": "6 Ru at 2.660, 6 Ru at 2.716", "move_off_the_site_ang": 0.02, "bader_charge_e": 0.33, "segregation_on_the_coarser_mesh_eV": 0.079}}, {"height_ang": -8.55, "segregation_energy_eV": {"r2SCAN": -0.066}, "r2SCAN": {"without_the_guest": {"stacking": "hexagonal", "neighbours_ang": "3 Ru at 2.641, 3 Ru at 2.649, 6 Ru at 2.704", "bader_charge_e": 0.0}, "neighbours_ang": "4 Ru at 2.671, 2 Ru at 2.674, 6 Ru at 2.721", "move_off_the_site_ang": 0.01, "bader_charge_e": 0.32, "segregation_on_the_coarser_mesh_eV": -0.09}}, {"height_ang": -10.68, "role": "the reference", "stands_at_eV": 0.0, "r2SCAN": {"without_the_guest": {"stacking": "hexagonal", "neighbours_ang": "6 Ru at 2.640, 6 Ru at 2.704", "bader_charge_e": 0.0}, "neighbours_ang": "1 Ru at 2.661, 5 Ru at 2.670, 6 Ru at 2.719", "move_off_the_site_ang": 0.0, "bader_charge_e": 0.32}}], "change_in_the_fault's_energy_for_each_percent_of_those_sites_mJ_per_m2": {"about": "It's an estimate for dilute guests spread at random, with no segregation. One part sums the energies on the 5 atomic planes of Ru nearest the fault, and is uncertain by about 8.3, from the reference alone. The other is from the fault's own stress, as each per cent changes the lattice by +0.007%, taken as alike along all axes.", "r2SCAN": -15.2, "its_parts": {"from_the_sites": -15.3, "from_the_lattice": 0.1}}, "relaxation_volume_at_the_reference_from_the_cell's_pressure_r2SCAN_ang3": 0.3, "clean_fault_r2SCAN": {"energy_mJ_per_m2": 353, "expansion_along_the_normal_ang": 0.04, "volume_for_each_site_ang3": 13.52}, "perfect_crystal_r2SCAN": {"space_group": "P6_3/mmc (194)", "unstrained_cell_to_which_the_indices_refer": {"a_ang": 2.704, "b_ang": 2.704, "c_ang": 4.263, "alpha": 90.0, "beta": 90.0, "gamma": 120.0}, "bulk_modulus_at_fixed_shape_and_sites_GPa": 338}, "structures_r2SCAN": {"about": "The atoms are those nearest the guest, in Å from it, with z along the fault's normal.", "cell_ang": [[8.113, -4.684, 0.0], [0.0, 9.368, 0.0], [-1.352, 0.781, 23.483]], "at_a_height_of_0.0_ang": ["Zn 0.000 0.000 0.000", "Ru 0.005 1.557 -2.185", "Ru 1.346 0.782 2.185", "Ru -1.346 -0.782 -2.185", "Ru -0.005 -1.557 2.185", "Ru -1.352 0.781 2.186", "Ru 1.352 -0.781 -2.186", "Ru 2.758 0.002 0.002", "Ru 1.378 -2.389 0.002", "Ru -2.758 -0.002 -0.002", "Ru -1.378 2.389 -0.002", "Ru 1.381 2.392 0.000", "Ru -1.381 -2.392 0.000", "Ru 2.694 -1.555 2.163", "Ru -2.694 1.555 -2.163", "Ru -0.003 3.118 2.164", "Ru 2.702 1.556 -2.164", "Ru -2.702 -1.556 2.164", "Ru 0.003 -3.118 -2.164", "Ru 0.006 -0.004 -4.275", "Ru -0.006 0.004 4.275", "Ru 1.346 -3.900 2.176", "Ru -1.346 3.900 -2.176", "Ru 2.710 -3.124 -2.174", "Ru 4.061 -0.785 -2.174", "Ru -4.061 0.785 2.174", "Ru -2.710 3.124 2.174", "Ru -4.056 -2.342 0.000", "Ru 0.000 4.684 0.000", "Ru -4.056 2.342 0.000"], "at_the_reference": ["Zn 0.000 0.000 0.000", "Ru -1.346 0.777 2.161", "Ru 1.358 0.779 2.162", "Ru 1.346 0.784 -2.166", "Ru 0.005 -1.565 2.162", "Ru -0.006 -1.558 -2.166", "Ru -1.354 0.782 -2.167", "Ru 2.718 -0.004 -0.003", "Ru 1.363 -2.352 -0.003", "Ru 1.355 2.358 -0.003", "Ru -1.365 -2.352 -0.003", "Ru -2.719 -0.006 -0.005", "Ru -1.355 2.358 -0.005", "Ru -2.695 -1.563 2.122", "Ru 2.696 -1.556 -2.126", "Ru 0.006 3.116 2.122", "Ru -2.704 -1.558 -2.127", "Ru -0.003 3.121 -2.127", "Ru 2.708 -1.563 2.122", "Ru -0.008 0.005 -4.252", "Ru 0.005 -0.003 4.255", "Ru -4.051 0.779 2.128", "Ru -2.701 3.119 2.128", "Ru 4.054 0.784 -2.134", "Ru 1.348 -3.903 -2.134", "Ru 1.357 -3.909 2.129", "Ru -2.712 3.126 -2.134", "Ru 4.055 2.341 -0.003", "Ru 0.000 -4.682 -0.003", "Ru -4.055 2.341 -0.003"]}, "notes_on_the_results": {"doubts": ["The two farthest sites differ by 0.066 eV, or 22% of the largest energy near the fault, so the reference is that uncertain."]}, "run_times": ["r²SCAN relaxation of the perfect crystal, in the DFT code (2 atoms): 19 s on 8 vCPUs (AMD EPYC).", "r²SCAN relaxation of a fault, with single points of it and of the perfect crystal, in the DFT code (11 atoms): 214 s on 16 vCPUs (AMD EPYC).", "a search of a guest's sites and forms on the learned potential PET-MAD (132 atoms): 76 s on 16 vCPUs (AMD EPYC).", "r²SCAN runs of the wide cell without a guest, in the DFT code, 2 runs (132 atoms): 168 to 324 s each on 16 vCPUs (AMD EPYC).", "r²SCAN relaxation and single point of a guest at one site, in the DFT code, 5 runs (132 atoms): 1,791 to 2,375 s each on 16 vCPUs (AMD EPYC).", "PBEsol search for the perfect crystal's volume, in the DFT code (2 atoms): 7 s on 8 vCPUs (AMD EPYC).", "PBEsol single points on r²SCAN's structures, in the DFT code, 3 runs (132 atoms): 486 to 705 s each on 16 vCPUs (AMD EPYC).", "RPBE search for the perfect crystal's volume, in the DFT code (2 atoms): 9 s on 8 vCPUs (AMD EPYC).", "RPBE single points on r²SCAN's structures, in the DFT code, 3 runs (132 atoms): 502 to 675 s each on 16 vCPUs (AMD EPYC, Intel Xeon)."]}